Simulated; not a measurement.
{"formula": "TbMnO3", "space_group": "Pnma", "property": "the electronic and static permittivities, Born charges and optical vibrations at Γ", "method": {"name": "the dielectric response, starting from the crystal as relaxed in HSE06", "program": "our DFT code", "run_in": "HSE06", "as_run": ["Our DFT code calculated the response to a field and the vibrations at Γ by perturbation theory in HSE06, for the relaxed crystal, in its magnetic order. The force constants come from a coarser k-mesh than usual, on which soft polar vibrations come out too soft."], "by_quantity": ["birefringence: HSE06, of the electrons alone, at long wavelengths; in size", "refractive index: HSE06, of the electrons alone, at long wavelengths"], "in_general": "Perturbation theory gives the electronic permittivity and, except in most magnets, the Born charges. Where it can't take the ground state's functional, another stands in. Harmonic vibrations give the ions' part. Against measurements, r²SCAN's electronic permittivity was typically 5% off (HSE06's 2%), at worst 31% high or 66% low, and the top frequency 3%. Across 120 crystals, r²SCAN's static permittivity was typically 4% off below 20, and 21% above. Our DFT code gives the electrons' response and force constants. A repeat uses VASP. Our own scripts take slopes where runs give only forces or Berry phases, impose symmetry and sum rules, find the modes, and apply Gonze and Lee's formulas.", "caveats": ["Our PAW files hold the 4f electrons of Tb in the core, as those of a trivalent ion, so its 4f moments and levels are left out unless a method treats that shell by name."]}, "notes": ["Our DFT code calculated the response to a field and the vibrations at Γ by perturbation theory in HSE06, for the relaxed crystal, in its magnetic order. The force constants come from a coarser k-mesh than usual, on which soft polar vibrations come out too soft."], "structure": {"cell": {"a": 5.881, "b": 7.332, "c": 5.281}, "sites": [["Tb", "4c", 0.0854, 0.25, 0.4829], ["Mn", "4a", 0, 0, 0], ["O", "4c", 0.4646, 0.25, 0.6101], ["O", "8d", 0.1696, 0.5528, 0.7045]], "relaxed_in": "HSE06", "starting_structure": "a measured one from the Crystallography Open Database"}, "values": {"electronic_permittivity": 4.81, "static_permittivity": 17.5, "refractive_index": 2.192, "birefringence": 0.085, "lowest_optical_vibration_at_Γ_in_cm⁻¹": 81, "highest_vibration_at_Γ_without_the_longitudinal_shift_in_cm⁻¹": 678, "highest_vibration_at_Γ_with_the_longitudinal_shift_in_cm⁻¹": 731}, "notes_on_the_results": {"notes": ["Electronic permittivity ε∞, with the ions held: 4.66 along a, 4.73 along b and 5.03 along c, with a mean of 4.81. Well below the gap and above the vibrations, the mean gives a refractive index of 2.192, and the birefringence is 0.085.", "Born charges in e, as means over directions: Tb +3.84, Mn +3.41 (principal values +2.84, +3.57 and +3.83), O1 −2.38 (principal values −3.30, −2.12 and −1.72), O2 −2.44 (principal values −3.08, −2.23 and −2.01).", "Static permittivity, with the ions free and the cell held: 15.9 along a, 16.7 along b and 19.9 along c, with a mean of 17.5. Of the 12.7 that the ions add to the mean, 2.21 comes from the vibration at 252 cm⁻¹ (kinetic energy 48% O and 42% Mn), 1.89 from that at 215 cm⁻¹ (60% Mn, 21% O and 19% Tb) and 1.75 from that at 162 cm⁻¹ (37% Mn, 35% Tb and 28% O). The lowest vibration that adds 0.1 or more is at 115 cm⁻¹ (71% Tb and 24% Mn), and adds 0.25. The polar vibrations' mean frequency, weighted by what each adds and taken over inverse squares, is 229 cm⁻¹.", "Optical vibrations at Γ, without the longitudinal shift, run from 81 to 678 cm⁻¹, and number 57. The lowest one's kinetic energy is 82% Tb and 16% Mn, and the highest one's 100% O. With the field that a long polar wave brings, the highest frequency in any direction is 731 cm⁻¹, and that vibration's kinetic energy is 79% O and 20% Mn."]}, "run_times": {"this_calculation": ["Our DFT code, HSE06 DFPT Γ-point phonons with their ground state (20 atoms, 24 k-points, spin-polarised): 42 min on 32 vCPUs (AMD EPYC).", "Our DFT code, HSE06 single point (20 atoms, 36 k-points, spin-polarised): 4.2 min on 16 vCPUs (Intel Xeon).", "Our DFT code, HSE06 DFPT permittivity and Born charges with their ground state (20 atoms, 36 k-points, spin-polarised): 11 min on 32 vCPUs (AMD EPYC).", "Together these used 29 vCPU-hours."]}}